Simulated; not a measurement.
{"material": "Ir₂P on 4H-SiC(0001)", "family": "contacts to silicon carbide", "design": {"semiconductor": "4H-SiC", "face": "(0001)", "contact": "Ir2P"}, "name": "Ir₂P on 4H-SiC(0001)", "semiconductor": "4H-SiC", "semiconductor_face": "(0001)", "contact": "Ir2P", "contact_structure": "relaxed from COD 1539075", "contact_space_group": "Fm-3m", "spin": "none, so any magnetic order is left out", "terminating_element": null, "segregated_element": null, "method": "Periodic cells of alternating semiconductor and contact, each with two interfaces and its own orientation of the contact, which takes the strain. The learned potential PET-MAD chose each cell's endings and arrangement. Our DFT code then relaxed all but the semiconductor's middle in r²SCAN (PAW, 480 eV). A barrier joins r²SCAN's Fermi level to the bulk's HSE06 band edges through the electrostatic potential in that middle, with spin–orbit coupling in the valence edge. It is the named face's, and the interface energy is the mean of that face's and the opposite one's. The interface energy is against the bulk semiconductor and the strained contact, whose strain energy is the learned potential's, at the chemical potentials given, which are in the middle of any range that is left free, and against the pure element for any added atoms. That with no reservoir has each cell at the potentials that favour it least, of those that the two crystals allow. A relaxation has settled once its forces are under 0.12 eV/Å and the next step promises under 0.03 eV, or once they are under 0.35 eV/Å and two steps have gained under 0.03 eV.", "check_against_measurements": {"summary": "This method failed its comparison with measurements on such contacts. Against 8 published barriers of cleanly laid or reacted contacts on bare 6H-SiC, it was 0.39 eV off (root mean square), and 0.18 eV too high on average. Seven more, on oxygen-covered 3C-SiC, were 0.71 eV too low. Over all 15, the difference between two contacts was 0.51 eV off, which is worse than the 0.41 eV of predicting none, and had the right sign in only 12 of 23 pairs that differ by 0.2 eV or more. Most compounds, and interface energies, are unchecked. The calculated gaps are 0.11 to 0.14 eV under the measured ones in Hara's thesis (Kyoto University). So these values are this method's, and aren't known to be a real contact's.", "properties": {}}, "notes": ["on this polar face the barrier is rough, as the potential's slope in the semiconductor's middle is followed in a straight line to the face", "every interface is clean and at 0 K; the search lets the outer 3 to 4 Å of each crystal mix, which for a reactive metal can take up most or all of the contact, as that may be only 11 Å thick", "the search is short and can miss the lowest arrangement, and the barriers have no image lowering or band bending", "the k-mesh is shifted to leave out the zone's centre, so states at a band's very edge aren't sampled; a negative barrier means that the Fermi level lies in the band, and its size is rough", "VASP supplied the band edges' small steps from the k-mesh to the true extrema, and the spin–orbit shift", "the search could add or remove outer atoms, so the element that meets the contact needn't be the one that usually ends this face"], "electron_barrier_eV": 1.92, "hole_barrier_eV": 1.22, "hse06_band_gap_eV": 3.14, "interface_energy_J_per_m2": 1.09, "interface_energy_with_no_reservoir_J_per_m2": 1.55, "values_are": "means over the cells", "cells_without_a_result": 0, "barrier_standard_error_eV": 0.23, "barrier_standard_error_is": "from these cells' scatter", "chemical_potentials_against_the_elements_eV": {"Si": -0.36, "C": -0.36, "Ir": -0.36, "P": -0.71}, "cells": [{"contact_face": "(111)", "contact_strains_percent": [3.7, 3.7], "area_angstrom2": 57.4, "formula": "C56Ir32P16Si62", "electron_barrier_eV": 1.69, "hole_barrier_eV": 1.45, "interface_energy_J_per_m2": 1.11, "rough_electron_barrier_at_the_opposite_face_eV": 1.72, "k_mesh": [4, 4, 1], "largest_force_eV_per_angstrom": 0.164, "relaxation_settled": true, "thickest_mixed_layer_angstrom": 0.0, "contact_atoms": 48, "contact_atoms_over_3.6_angstrom_from_the_semiconductors": 31, "structure_from_the_learned_potential": {"lattice_angstrom": [[-1.538, 7.991, 0.0], [-6.152, -5.327, 0.0], [2.284, 1.238, 34.681]], "species": ["Ir", "Ir", "Ir", "Ir", "P", "P", "P", "P", "Ir", "Ir", "Ir", "Ir", "Ir", "Ir", "Ir", "Si", "Si", "Si", "Si", "Si", "Si", "C", "C", "C", "C", "C", "C", "C", "Si", "Si", "Si", "Si", "Si", "Si", "Si", "C", "C", "C", "C", "C", "C", "C", "Si", "Si", "Si", "Si", "Si", "Si", "Si", "C", "C", "C", "C", "C", "C", "C", "Si", "Si", "Si", "Si", "Si", "Si", "Si", "C", "C", "C", "C", "C", "C", "C", "Si", "Si", "Si", "Si", "Si", "Si", "Si", "C", "C", "C", "C", "C", "C", "C", "Si", "Si", "Si", "Si", "Si", "Si", "Si", "C", "C", "C", "C", "C", "C", "C", "Si", "Si", "Si", "Si", "Si", "Si", "Si", "C", "C", "C", "C", "C", "C", "C", "Si", "Si", "Si", "Si", "Si", "Si", "Si", "C", "C", "C", "C", "C", "C", "C", "Si", "Si", "Si", "Si", "Si", "Si", "Si", "P", "P", "P", "Ir", "Ir", "Ir", "P", "Ir", "Ir", "Ir", "Ir", "Ir", "Ir", "P", "P", "P", "P", "Ir", "Ir", "Ir", "Ir", "Ir", "Ir", "Ir", "Ir", "P", "P", "P", "P", "Ir", "Ir", "Ir", "Ir"], "cartesian_positions_angstrom": [[-4.65, -3.136, -13.759], [-2.3, 3.569, -13.578], [-5.243, 0.991, -13.532], [-1.398, -0.355, -13.566], [-6.778, 2.675, -13.106], [-2.653, -2.289, -12.995], [-6.268, -1.655, -12.951], [-3.086, 1.534, -12.712], [-4.566, 3.394, -12.081], [-3.34, -0.478, -11.528], [-2.796, 5.618, -11.209], [-6.246, -0.228, -11.141], [-4.903, -2.808, -11.036], [-7.24, 2.468, -10.944], [-3.068, 2.035, -9.97], [-4.408, 4.292, -9.846], [-1.671, -0.488, -9.812], [-1.742, 4.053, -9.744], [-5.487, 1.668, -9.708], [-0.46, 1.734, -9.706], [-4.676, -0.989, -9.648], [-1.569, -0.852, -7.922], [-4.597, 4.44, -7.921], [-1.556, 4.422, -7.882], [-6.085, 1.757, -7.881], [-6.193, -3.565, -7.851], [-4.616, -0.901, -7.818], [-3.072, 1.786, -7.805], [-1.53, 6.224, -7.349], [-6.152, 3.551, -7.303], [-3.059, -1.791, -7.262], [-3.084, 3.539, -7.219], [-6.179, -1.792, -7.226], [-1.567, 0.896, -7.2], [-4.577, 0.889, -7.194], [-1.54, 0.883, -5.319], [-3.08, 3.557, -5.328], [-6.155, -1.775, -5.341], [-1.538, 6.222, -5.404], [-3.069, -1.781, -5.363], [-4.609, 0.882, -5.318], [-6.148, 3.555, -5.382], [-6.148, -3.556, -4.725], [-1.542, 4.452, -4.732], [-4.61, -0.894, -4.719], [-6.157, 1.778, -4.74], [-1.531, -0.894, -4.73], [-3.074, 1.778, -4.709], [-4.617, 4.437, -4.726], [-6.152, -3.552, -2.836], [-1.538, 4.44, -2.836], [-4.614, -0.888, -2.836], [-6.152, 1.776, -2.836], [-1.538, -0.888, -2.836], [-3.076, 1.776, -2.836], [-4.614, 4.44, -2.836], [-4.614, -2.664, -2.205], [-6.152, 0.0, -2.205], [-3.076, 0.0, -2.205], [-4.614, 2.664, -2.205], [0.0, 0.0, -2.205], [-1.538, 2.664, -2.205], [-3.076, 5.327, -2.205], [-4.614, -2.664, -0.312], [-6.152, 0.0, -0.312], [-3.076, 0.0, -0.312], [-4.614, 2.664, -0.312], [0.0, 0.0, -0.312], [-1.538, 2.664, -0.312], [-3.076, 5.327, -0.312], [-6.152, -3.552, 0.312], [-1.538, 4.44, 0.312], [-4.614, -0.888, 0.312], [-6.152, 1.776, 0.312], [-1.538, -0.888, 0.312], [-3.076, 1.776, 0.312], [-4.614, 4.44, 0.312], [-6.152, -3.552, 2.199], [-1.538, 4.44, 2.199], [-4.614, -0.888, 2.199], [-6.152, 1.776, 2.199], [-1.538, -0.888, 2.199], [-3.076, 1.776, 2.199], [-4.614, 4.44, 2.199], [-1.538, 0.888, 2.83], [-3.076, 3.552, 2.83], [-6.152, -1.776, 2.83], [-1.538, 6.215, 2.83], [-3.076, -1.776, 2.83], [-4.614, 0.888, 2.83], [-6.152, 3.552, 2.83], [-1.536, 0.89, 4.722], [-3.075, 3.557, 4.721], [-6.15, -1.78, 4.728], [-1.534, 6.219, 4.724], [-3.075, -1.771, 4.733], [-4.619, 0.889, 4.727], [-6.151, 3.549, 4.728], [-6.148, -3.56, 5.354], [-1.534, 4.444, 5.342], [-4.62, -0.886, 5.354], [-6.155, 1.777, 5.364], [-1.529, -0.882, 5.349], [-3.078, 1.778, 5.333], [-4.615, 4.439, 5.348], [-3.075, 1.776, 7.207], [-1.537, 4.447, 7.225], [-1.52, -0.879, 7.238], [-4.615, 4.434, 7.239], [-4.623, -0.881, 7.251], [-6.148, -3.564, 7.254], [-6.157, 1.777, 7.271], [-1.545, 2.668, 7.834], [-3.061, 0.007, 7.843], [-3.074, 5.336, 7.848], [-4.614, -2.661, 7.86], [-4.601, 2.647, 7.873], [-6.172, 0.006, 7.904], [-7.686, 2.657, 7.938], [-1.55, 2.674, 9.689], [-3.054, 0.006, 9.702], [-3.094, 5.337, 9.715], [-4.57, 2.629, 9.763], [-4.614, -2.65, 9.781], [-6.202, 0.008, 9.834], [-7.683, 2.663, 9.911], [-4.602, -0.837, 10.302], [-4.602, 4.415, 10.297], [-6.188, -3.497, 10.348], [-1.623, 4.408, 10.421], [-3.006, 1.744, 10.443], [-1.595, -0.918, 10.494], [-6.078, 1.791, 10.544], [-4.244, -0.215, 12.485], [-0.515, 2.472, 12.525], [-4.588, 4.123, 12.557], [-2.606, 1.424, 12.771], [-2.205, 4.136, 12.717], [-2.007, -1.316, 12.765], [-1.365, 6.228, 12.962], [-5.448, 1.768, 12.958], [-4.584, -2.308, 13.438], [-4.501, 3.859, 14.849], [-0.808, 2.575, 14.854], [-3.815, 0.008, 14.871], [-1.497, 6.672, 15.13], [-1.556, 0.461, 15.567], [-5.295, 1.741, 15.655], [-2.25, 4.332, 15.647], [-4.597, -2.257, 15.73], [-6.092, -0.553, 16.412], [-3.037, 2.165, 16.457], [-5.3, -4.397, 16.424], [-2.315, -1.848, 16.345], [-1.484, 0.397, 17.93], [-4.546, -2.244, 18.034], [-2.247, 4.402, 17.964], [-5.381, 1.69, 17.951], [-2.246, -1.794, 18.614], [-5.36, -4.479, 18.75], [-2.964, 2.151, 18.773], [-6.098, -0.488, 18.748], [-0.701, 2.61, 19.531], [-3.81, 0.025, 19.506], [-1.502, 6.626, 19.466], [-4.569, 3.864, 19.351]]}, "structure_relaxed_in_r2scan": {"lattice_angstrom": [[-1.538, 7.991, 0.0], [-6.152, -5.327, 0.0], [2.279, 1.167, 34.685]], "species": ["Ir", "Ir", "Ir", "Ir", "P", "P", "P", "P", "Ir", "Ir", "Ir", "Ir", "Ir", "Ir", "Ir", "Si", "Si", "Si", "Si", "Si", "Si", "C", "C", "C", "C", "C", "C", "C", "Si", "Si", "Si", "Si", "Si", "Si", "Si", "C", "C", "C", "C", "C", "C", "C", "Si", "Si", "Si", "Si", "Si", "Si", "Si", "C", "C", "C", "C", "C", "C", "C", "Si", "Si", "Si", "Si", "Si", "Si", "Si", "C", "C", "C", "C", "C", "C", "C", "Si", "Si", "Si", "Si", "Si", "Si", "Si", "C", "C", "C", "C", "C", "C", "C", "Si", "Si", "Si", "Si", "Si", "Si", "Si", "C", "C", "C", "C", "C", "C", "C", "Si", "Si", "Si", "Si", "Si", "Si", "Si", "C", "C", "C", "C", "C", "C", "C", "Si", "Si", "Si", "Si", "Si", "Si", "Si", "C", "C", "C", "C", "C", "C", "C", "Si", "Si", "Si", "Si", "Si", "Si", "Si", "P", "P", "P", "Ir", "Ir", "Ir", "P", "Ir", "Ir", "Ir", "Ir", "Ir", "Ir", "P", "P", "P", "P", "Ir", "Ir", "Ir", "Ir", "Ir", "Ir", "Ir", "Ir", "P", "P", "P", "P", "Ir", "Ir", "Ir", "Ir"], "cartesian_positions_angstrom": [[-4.605, -3.139, -13.793], [-2.244, 3.52, -13.559], [-5.168, 0.974, -13.465], [-1.376, -0.346, -13.531], [-6.697, 2.701, -13.1], [-2.627, -2.27, -13.017], [-6.208, -1.625, -12.984], [-2.998, 1.527, -12.678], [-4.528, 3.418, -12.056], [-3.346, -0.486, -11.531], [-2.799, 5.663, -11.177], [-6.234, -0.232, -11.164], [-4.885, -2.81, -11.055], [-7.217, 2.466, -10.947], [-3.061, 2.04, -9.965], [-4.396, 4.291, -9.82], [-1.687, -0.472, -9.787], [-1.736, 4.077, -9.732], [-5.499, 1.642, -9.684], [-0.444, 1.757, -9.712], [-4.688, -0.993, -9.647], [-1.57, -0.843, -7.919], [-4.6, 4.44, -7.92], [-1.559, 4.422, -7.877], [-6.094, 1.746, -7.878], [-6.198, -3.566, -7.857], [-4.62, -0.902, -7.824], [-3.08, 1.785, -7.809], [-1.535, 6.221, -7.336], [-6.156, 3.546, -7.302], [-3.064, -1.788, -7.261], [-3.088, 3.536, -7.217], [-6.183, -1.793, -7.224], [-1.57, 0.902, -7.194], [-4.584, 0.889, -7.188], [-1.543, 0.884, -5.317], [-3.081, 3.557, -5.328], [-6.157, -1.776, -5.34], [-1.542, 6.222, -5.398], [-3.072, -1.781, -5.361], [-4.61, 0.88, -5.315], [-6.15, 3.555, -5.38], [-6.15, -3.556, -4.725], [-1.544, 4.451, -4.73], [-4.612, -0.895, -4.719], [-6.158, 1.777, -4.739], [-1.534, -0.894, -4.729], [-3.077, 1.778, -4.709], [-4.618, 4.438, -4.726], [-6.152, -3.552, -2.836], [-1.538, 4.44, -2.836], [-4.614, -0.888, -2.836], [-6.152, 1.776, -2.836], [-1.538, -0.888, -2.836], [-3.076, 1.776, -2.836], [-4.614, 4.44, -2.836], [-4.614, -2.664, -2.205], [-6.152, 0.0, -2.205], [-3.076, 0.0, -2.205], [-4.614, 2.664, -2.205], [0.0, 0.0, -2.205], [-1.538, 2.664, -2.205], [-3.076, 5.327, -2.205], [-4.614, -2.664, -0.312], [-6.152, 0.0, -0.312], [-3.076, 0.0, -0.312], [-4.614, 2.664, -0.312], [0.0, 0.0, -0.312], [-1.538, 2.664, -0.312], [-3.076, 5.327, -0.312], [-6.152, -3.552, 0.312], [-1.538, 4.44, 0.312], [-4.614, -0.888, 0.312], [-6.152, 1.776, 0.312], [-1.538, -0.888, 0.312], [-3.076, 1.776, 0.312], [-4.614, 4.44, 0.312], [-6.152, -3.552, 2.199], [-1.538, 4.44, 2.199], [-4.614, -0.888, 2.199], [-6.152, 1.776, 2.199], [-1.538, -0.888, 2.199], [-3.076, 1.776, 2.199], [-4.614, 4.44, 2.199], [-1.538, 0.888, 2.83], [-3.076, 3.552, 2.83], [-6.152, -1.776, 2.83], [-1.538, 6.215, 2.83], [-3.076, -1.776, 2.83], [-4.614, 0.888, 2.83], [-6.152, 3.552, 2.83], [-1.538, 0.896, 4.722], [-3.079, 3.561, 4.72], [-6.153, -1.774, 4.726], [-1.538, 6.224, 4.722], [-3.078, -1.766, 4.73], [-4.621, 0.895, 4.726], [-6.153, 3.556, 4.726], [-6.151, -3.55, 5.354], [-1.538, 4.448, 5.342], [-4.621, -0.88, 5.352], [-6.158, 1.784, 5.36], [-1.534, -0.876, 5.348], [-3.08, 1.784, 5.335], [-4.618, 4.447, 5.347], [-3.078, 1.787, 7.209], [-1.542, 4.454, 7.221], [-1.531, -0.869, 7.236], [-4.622, 4.45, 7.237], [-4.624, -0.87, 7.245], [-6.154, -3.547, 7.253], [-6.161, 1.789, 7.262], [-1.552, 2.68, 7.845], [-3.07, 0.021, 7.851], [-3.076, 5.345, 7.848], [-4.62, -2.644, 7.865], [-4.604, 2.663, 7.864], [-6.174, 0.015, 7.89], [-7.695, 2.673, 7.922], [-1.558, 2.689, 9.71], [-3.066, 0.032, 9.72], [-3.088, 5.35, 9.718], [-4.583, 2.66, 9.753], [-4.622, -2.629, 9.797], [-6.197, 0.022, 9.804], [-7.7, 2.678, 9.888], [-4.609, -0.812, 10.318], [-4.607, 4.435, 10.281], [-6.194, -3.493, 10.353], [-1.602, 4.433, 10.433], [-3.03, 1.776, 10.47], [-1.603, -0.903, 10.477], [-6.102, 1.804, 10.48], [-4.305, -0.174, 12.522], [-0.53, 2.456, 12.541], [-4.424, 4.476, 12.533], [-2.692, 1.504, 12.858], [-2.103, 4.2, 12.763], [-1.996, -1.297, 12.772], [-1.335, 6.341, 13.081], [-5.477, 1.788, 12.752], [-4.584, -2.273, 13.479], [-4.379, 3.593, 14.692], [-0.811, 2.496, 14.846], [-3.721, -0.043, 14.897], [-1.547, 6.557, 15.28], [-1.504, 0.401, 15.584], [-5.279, 1.593, 15.678], [-2.254, 4.213, 15.673], [-4.639, -2.349, 15.762], [-6.05, -0.67, 16.442], [-3.003, 2.074, 16.516], [-5.196, -4.487, 16.404], [-2.393, -2.093, 16.309], [-1.429, 0.25, 17.895], [-4.506, -2.328, 18.09], [-2.221, 4.322, 17.983], [-5.37, 1.576, 17.957], [-2.198, -1.904, 18.592], [-5.337, -4.565, 18.759], [-2.9, 2.066, 18.816], [-6.07, -0.592, 18.785], [-0.678, 2.518, 19.534], [-3.752, -0.026, 19.502], [-1.444, 6.544, 19.473], [-4.557, 3.723, 19.379]]}}, {"contact_face": "(100)", "contact_strains_percent": [-0.2, -4.0], "area_angstrom2": 73.7, "formula": "C81Ir48P21Si91", "electron_barrier_eV": 2.14, "hole_barrier_eV": 0.99, "interface_energy_J_per_m2": 1.08, "rough_electron_barrier_at_the_opposite_face_eV": 1.12, "k_mesh": [6, 2, 1], "largest_force_eV_per_angstrom": 0.175, "relaxation_settled": true, "thickest_mixed_layer_angstrom": 0.0, "contact_atoms": 69, "contact_atoms_over_3.6_angstrom_from_the_semiconductors": 44, "structure_from_the_learned_potential": {"lattice_angstrom": [[0.0, 5.327, 0.0], [-13.841, -2.664, 0.0], [-2.812, 0.473, 37.926]], "species": ["Ir", "Ir", "Ir", "Ir", "Ir", "Ir", "Ir", "Ir", "Ir", "Ir", "P", "P", "P", "P", "P", "Ir", "Ir", "Ir", "Ir", "Ir", "Ir", "Ir", "Ir", "Ir", "Si", "Si", "Si", "Si", "Si", "Si", "Si", "Si", "Si", "C", "C", "C", "C", "C", "C", "C", "C", "C", "Si", "Si", "Si", "Si", "Si", "Si", "Si", "Si", "Si", "C", "C", "C", "C", "C", "C", "C", "C", "C", "Si", "Si", "Si", "Si", "Si", "Si", "Si", "Si", "Si", "C", "C", "C", "C", "C", "C", "C", "C", "C", "Si", "Si", "Si", "Si", "Si", "Si", "Si", "Si", "Si", "C", "C", "C", "C", "C", "C", "C", "C", "C", "Si", "Si", "Si", "Si", "Si", "Si", "Si", "Si", "Si", "C", "C", "C", "C", "C", "C", "C", "C", "C", "Si", "Si", "Si", "Si", "Si", "Si", "Si", "Si", "Si", "C", "C", "C", "C", "C", "C", "C", "C", "C", "Si", "Si", "Si", "Si", "Si", "Si", "Si", "Si", "Si", "C", "C", "C", "C", "C", "C", "C", "C", "C", "Si", "Si", "Si", "Si", "Si", "Si", "Si", "Si", "Si", "C", "C", "C", "C", "C", "C", "C", "C", "C", "Si", "Si", "Si", "Si", "Si", "Si", "Si", "Si", "Si", "C", "C", "C", "C", "C", "C", "C", "C", "C", "Si", "Si", "Si", "Si", "Si", "Si", "Si", "Si", "Si", "Ir", "Ir", "Ir", "Ir", "Ir", "Ir", "Ir", "Ir", "Ir", "Si", "P", "P", "P", "P", "P", "P", "Ir", "Ir", "Ir", "Ir", "Ir", "Ir", "Ir", "Ir", "Ir", "Ir", "P", "P", "P", "P", "P", "Ir", "Ir", "Ir", "Ir", "Ir", "Ir", "Ir", "Ir", "Ir", "Ir", "P", "P", "P", "P", "P"], "cartesian_positions_angstrom": [[-6.608, 4.009, -16.762], [-1.09, 3.992, -16.731], [-12.161, 1.326, -16.663], [-9.378, 1.351, -16.672], [-9.378, -1.307, -16.682], [-6.615, 1.343, -16.669], [-12.159, -1.332, -16.676], [-3.848, 1.336, -16.675], [-1.081, 1.33, -16.656], [-3.848, 4.0, -16.628], [-10.767, 2.678, -15.344], [-5.234, 2.681, -15.349], [-2.47, -0.007, -15.336], [-13.572, -0.005, -15.316], [-7.962, 0.021, -15.324], [-1.083, 3.936, -13.944], [-6.605, 4.06, -13.965], [-12.175, 1.357, -13.84], [-9.277, 1.365, -13.837], [-9.356, -1.332, -13.836], [-12.26, -1.342, -13.824], [-6.443, 1.42, -13.789], [-1.271, 1.249, -13.764], [-3.842, 3.986, -13.546], [-13.712, 2.619, -12.426], [-7.82, 2.718, -12.432], [-10.763, 2.675, -12.357], [-5.606, -0.101, -12.294], [-2.083, 2.787, -12.265], [-4.657, 2.262, -12.233], [-3.038, 0.394, -12.231], [-11.9, 0.003, -12.024], [-9.629, 0.031, -12.025], [-7.712, 2.659, -10.495], [-13.823, -2.661, -10.493], [-10.768, 2.671, -10.439], [-6.078, -0.039, -10.441], [-1.626, 2.703, -10.415], [-4.66, 2.631, -10.37], [-3.029, 0.038, -10.368], [-12.337, 0.001, -10.26], [-9.194, -0.007, -10.259], [-0.059, 1.779, -9.815], [-7.64, -0.911, -9.801], [-6.179, 1.746, -9.801], [-1.522, 4.463, -9.788], [-4.571, 4.417, -9.764], [-9.22, 1.794, -9.76], [-12.314, 1.801, -9.756], [-3.111, 1.786, -9.708], [-10.767, -0.896, -9.68], [-0.028, 1.77, -7.907], [-6.171, 1.759, -7.905], [-7.666, -0.904, -7.9], [-1.526, 4.445, -7.895], [-4.599, 4.429, -7.882], [-9.228, 1.788, -7.88], [-12.306, 1.794, -7.878], [-3.087, 1.778, -7.846], [-10.766, -0.898, -7.827], [-13.844, 0.885, -7.253], [-6.141, 3.536, -7.251], [-7.691, 0.876, -7.251], [-4.626, 0.88, -7.243], [-1.545, 0.885, -7.235], [-3.064, 3.555, -7.233], [-10.768, 0.898, -7.234], [-12.323, -1.768, -7.229], [-9.211, 3.552, -7.227], [-1.538, 0.885, -5.348], [-12.311, -1.773, -5.345], [-13.841, 0.886, -5.358], [-9.22, -1.776, -5.344], [-10.765, 0.893, -5.349], [-6.147, 3.545, -5.358], [-7.69, 0.882, -5.358], [-3.072, 3.554, -5.348], [-4.618, 0.885, -5.354], [-13.846, -0.886, -4.718], [-10.765, -0.887, -4.722], [-12.306, 1.776, -4.721], [-7.683, -0.891, -4.721], [-9.224, 1.774, -4.72], [-4.613, 4.438, -4.722], [-6.153, 1.772, -4.723], [-1.536, 4.438, -4.72], [-3.077, 1.775, -4.723], [-13.841, -0.888, -2.836], [-10.765, -0.888, -2.836], [-12.303, 1.776, -2.836], [-7.69, -0.888, -2.836], [-9.227, 1.776, -2.836], [-4.614, 4.44, -2.836], [-6.152, 1.776, -2.836], [-1.538, 4.44, -2.836], [-3.076, 1.776, -2.836], [-12.303, 0.0, -2.205], [-9.227, 0.0, -2.205], [-10.765, 2.664, -2.205], [-6.152, 0.0, -2.205], [-7.69, 2.664, -2.205], [-3.076, 0.0, -2.205], [-4.614, 2.664, -2.205], [0.0, 0.0, -2.205], [-1.538, 2.664, -2.205], [-12.303, 0.0, -0.312], [-9.227, 0.0, -0.312], [-10.765, 2.664, -0.312], [-6.152, 0.0, -0.312], [-7.69, 2.664, -0.312], [-3.076, 0.0, -0.312], [-4.614, 2.664, -0.312], [0.0, 0.0, -0.312], [-1.538, 2.664, -0.312], [-13.841, -0.888, 0.312], [-10.765, -0.888, 0.312], [-12.303, 1.776, 0.312], [-7.69, -0.888, 0.312], [-9.227, 1.776, 0.312], [-4.614, 4.44, 0.312], [-6.152, 1.776, 0.312], [-1.538, 4.44, 0.312], [-3.076, 1.776, 0.312], [-13.841, -0.888, 2.199], [-10.765, -0.888, 2.199], [-12.303, 1.776, 2.199], [-7.69, -0.888, 2.199], [-9.227, 1.776, 2.199], [-4.614, 4.44, 2.199], [-6.152, 1.776, 2.199], [-1.538, 4.44, 2.199], [-3.076, 1.776, 2.199], [-1.538, 0.888, 2.83], [-12.303, -1.776, 2.83], [-13.841, 0.888, 2.83], [-9.227, -1.776, 2.83], [-10.765, 0.888, 2.83], [-6.152, 3.552, 2.83], [-7.69, 0.888, 2.83], [-3.076, 3.552, 2.83], [-4.614, 0.888, 2.83], [-1.538, 0.885, 4.727], [-12.305, -1.771, 4.719], [-13.841, 0.889, 4.72], [-9.224, -1.771, 4.719], [-10.765, 0.892, 4.715], [-6.15, 3.55, 4.726], [-7.689, 0.89, 4.72], [-3.076, 3.55, 4.726], [-4.611, 0.887, 4.727], [-13.845, -0.884, 5.356], [-10.765, -0.884, 5.344], [-12.301, 1.78, 5.345], [-7.685, -0.884, 5.355], [-9.229, 1.781, 5.345], [-4.614, 4.439, 5.359], [-6.151, 1.771, 5.356], [-1.537, 4.434, 5.358], [-3.072, 1.776, 5.362], [-10.764, -0.878, 7.219], [-12.299, 1.784, 7.22], [-9.234, 1.786, 7.22], [-0.007, 1.782, 7.24], [-7.683, -0.881, 7.239], [-6.154, 1.766, 7.241], [-1.532, 4.428, 7.244], [-4.614, 4.439, 7.246], [-3.072, 1.777, 7.252], [-12.301, 0.01, 7.858], [-7.697, 2.664, 7.861], [-9.229, 0.013, 7.861], [-13.834, 2.665, 7.866], [-10.768, 2.68, 7.867], [-3.065, -0.006, 7.874], [-4.623, 2.659, 7.876], [-6.147, -0.005, 7.91], [-1.537, 2.66, 7.921], [-12.298, 0.019, 9.725], [-7.713, 2.661, 9.727], [-13.822, 2.663, 9.733], [-9.23, 0.027, 9.734], [-3.048, -0.015, 9.746], [-4.644, 2.647, 9.753], [-10.775, 2.698, 9.755], [-6.134, -0.02, 9.83], [-1.542, 2.649, 9.851], [-7.726, -0.905, 10.397], [-10.765, -0.849, 10.414], [-12.297, 1.779, 10.413], [-13.782, -0.91, 10.427], [-9.248, 1.798, 10.413], [-3.134, 1.741, 10.429], [-4.55, 4.406, 10.433], [-6.197, 1.788, 10.442], [-1.5, 4.47, 10.449], [-8.068, -1.089, 12.718], [-13.272, -1.077, 12.75], [-10.659, -0.524, 12.749], [-3.688, 1.634, 12.775], [-3.965, 4.302, 12.785], [-12.199, 1.7, 12.802], [-9.43, 1.911, 12.803], [-6.608, 1.867, 12.841], [-1.138, 4.719, 12.843], [-1.584, 2.436, 12.921], [-6.02, -0.277, 13.091], [-5.135, 2.932, 14.243], [-10.885, 3.103, 14.232], [-8.174, 0.685, 14.279], [-13.554, 0.644, 14.301], [-2.596, 0.347, 14.326], [-6.592, -0.815, 15.392], [-1.145, 1.842, 15.495], [-9.426, -0.793, 15.569], [-12.208, -0.819, 15.604], [-6.69, 1.846, 15.692], [-3.884, 4.385, 15.691], [-3.893, 1.727, 15.716], [-12.193, 1.85, 15.708], [-9.478, 1.893, 15.708], [-1.112, 4.506, 15.724], [-2.477, 3.1, 17.074], [-13.578, -2.134, 17.062], [-8.047, 3.194, 17.039], [-5.313, 0.423, 17.053], [-10.813, 0.49, 17.057], [-12.204, 1.83, 18.47], [-9.429, -0.832, 18.401], [-3.905, 4.446, 18.44], [-1.113, 1.804, 18.45], [-6.656, 1.804, 18.447], [-1.128, 4.47, 18.477], [-12.194, -0.83, 18.449], [-6.672, -0.864, 18.441], [-3.886, 1.782, 18.476], [-9.425, 1.831, 18.468], [-2.51, 0.464, 19.842], [-13.582, 0.494, 19.857], [-8.032, 0.497, 19.837], [-5.282, 3.124, 19.848], [-10.82, 3.151, 19.83]]}, "structure_relaxed_in_r2scan": {"lattice_angstrom": [[0.0, 5.327, 0.0], [-13.841, -2.664, 0.0], [-2.818, 0.419, 38.102]], "species": ["Ir", "Ir", "Ir", "Ir", "Ir", "Ir", "Ir", "Ir", "Ir", "Ir", "P", "P", "P", "P", "P", "Ir", "Ir", "Ir", "Ir", "Ir", "Ir", "Ir", "Ir", "Ir", "Si", "Si", "Si", "Si", "Si", "Si", "Si", "Si", "Si", "C", "C", "C", "C", "C", "C", "C", "C", "C", "Si", "Si", "Si", "Si", "Si", "Si", "Si", "Si", "Si", "C", "C", "C", "C", "C", "C", "C", "C", "C", "Si", "Si", "Si", "Si", "Si", "Si", "Si", "Si", "Si", "C", "C", "C", "C", "C", "C", "C", "C", "C", "Si", "Si", "Si", "Si", "Si", "Si", "Si", "Si", "Si", "C", "C", "C", "C", "C", "C", "C", "C", "C", "Si", "Si", "Si", "Si", "Si", "Si", "Si", "Si", "Si", "C", "C", "C", "C", "C", "C", "C", "C", "C", "Si", "Si", "Si", "Si", "Si", "Si", "Si", "Si", "Si", "C", "C", "C", "C", "C", "C", "C", "C", "C", "Si", "Si", "Si", "Si", "Si", "Si", "Si", "Si", "Si", "C", "C", "C", "C", "C", "C", "C", "C", "C", "Si", "Si", "Si", "Si", "Si", "Si", "Si", "Si", "Si", "C", "C", "C", "C", "C", "C", "C", "C", "C", "Si", "Si", "Si", "Si", "Si", "Si", "Si", "Si", "Si", "C", "C", "C", "C", "C", "C", "C", "C", "C", "Si", "Si", "Si", "Si", "Si", "Si", "Si", "Si", "Si", "Ir", "Ir", "Ir", "Ir", "Ir", "Ir", "Ir", "Ir", "Ir", "Si", "P", "P", "P", "P", "P", "P", "Ir", "Ir", "Ir", "Ir", "Ir", "Ir", "Ir", "Ir", "Ir", "Ir", "P", "P", "P", "P", "P", "Ir", "Ir", "Ir", "Ir", "Ir", "Ir", "Ir", "Ir", "Ir", "Ir", "P", "P", "P", "P", "P"], "cartesian_positions_angstrom": [[-6.612, 4.015, -16.83], [-1.092, 3.992, -16.787], [-12.158, 1.306, -16.678], [-9.388, 1.37, -16.691], [-9.386, -1.298, -16.71], [-6.624, 1.342, -16.67], [-12.158, -1.361, -16.688], [-3.853, 1.333, -16.729], [-1.09, 1.336, -16.647], [-3.851, 3.995, -16.638], [-10.773, 2.669, -15.34], [-5.258, 2.71, -15.411], [-2.46, -0.036, -15.386], [-13.552, -0.008, -15.355], [-7.994, 0.014, -15.371], [-1.084, 3.894, -13.977], [-6.608, 4.105, -14.006], [-12.148, 1.369, -13.811], [-9.228, 1.341, -13.825], [-9.378, -1.37, -13.84], [-12.301, -1.339, -13.838], [-6.336, 1.462, -13.786], [-1.357, 1.21, -13.774], [-3.848, 4.006, -13.52], [-13.746, 2.613, -12.442], [-7.781, 2.717, -12.452], [-10.771, 2.688, -12.35], [-5.646, -0.122, -12.266], [-2.062, 2.79, -12.25], [-4.613, 2.259, -12.211], [-3.061, 0.408, -12.206], [-11.9, -0.028, -12.026], [-9.629, 0.004, -12.033], [-7.702, 2.665, -10.504], [-13.828, -2.661, -10.5], [-10.765, 2.676, -10.437], [-6.077, -0.029, -10.423], [-1.626, 2.7, -10.406], [-4.654, 2.643, -10.352], [-3.033, 0.037, -10.348], [-12.342, 0.01, -10.262], [-9.186, 0.001, -10.266], [-0.058, 1.778, -9.816], [-7.638, -0.907, -9.799], [-6.176, 1.76, -9.794], [-1.521, 4.463, -9.782], [-4.573, 4.423, -9.748], [-9.213, 1.8, -9.773], [-12.317, 1.805, -9.767], [-3.11, 1.786, -9.693], [-10.765, -0.884, -9.696], [-0.028, 1.771, -7.904], [-6.17, 1.764, -7.896], [-7.666, -0.901, -7.896], [-1.525, 4.446, -7.887], [-4.597, 4.434, -7.869], [-9.226, 1.791, -7.886], [-12.305, 1.795, -7.883], [-3.084, 1.781, -7.835], [-10.766, -0.896, -7.837], [-13.842, 0.887, -7.254], [-6.144, 3.541, -7.246], [-7.693, 0.879, -7.253], [-4.625, 0.885, -7.237], [-1.54, 0.886, -7.23], [-3.063, 3.558, -7.228], [-10.766, 0.9, -7.245], [-12.321, -1.768, -7.236], [-9.213, 3.554, -7.234], [-1.539, 0.885, -5.344], [-12.31, -1.772, -5.348], [-13.839, 0.884, -5.358], [-9.221, -1.775, -5.347], [-10.766, 0.894, -5.354], [-6.148, 3.546, -5.354], [-7.692, 0.883, -5.358], [-3.07, 3.555, -5.343], [-4.62, 0.886, -5.349], [-13.844, -0.887, -4.718], [-10.765, -0.885, -4.724], [-12.306, 1.777, -4.722], [-7.686, -0.89, -4.72], [-9.226, 1.775, -4.721], [-4.613, 4.438, -4.719], [-6.155, 1.773, -4.721], [-1.534, 4.439, -4.718], [-3.078, 1.775, -4.72], [-13.841, -0.888, -2.836], [-10.765, -0.888, -2.836], [-12.303, 1.776, -2.836], [-7.69, -0.888, -2.836], [-9.227, 1.776, -2.836], [-4.614, 4.44, -2.836], [-6.152, 1.776, -2.836], [-1.538, 4.44, -2.836], [-3.076, 1.776, -2.836], [-12.303, 0.0, -2.205], [-9.227, 0.0, -2.205], [-10.765, 2.664, -2.205], [-6.152, 0.0, -2.205], [-7.69, 2.664, -2.205], [-3.076, 0.0, -2.205], [-4.614, 2.664, -2.205], [0.0, 0.0, -2.205], [-1.538, 2.664, -2.205], [-12.303, 0.0, -0.312], [-9.227, 0.0, -0.312], [-10.765, 2.664, -0.312], [-6.152, 0.0, -0.312], [-7.69, 2.664, -0.312], [-3.076, 0.0, -0.312], [-4.614, 2.664, -0.312], [0.0, 0.0, -0.312], [-1.538, 2.664, -0.312], [-13.841, -0.888, 0.312], [-10.765, -0.888, 0.312], [-12.303, 1.776, 0.312], [-7.69, -0.888, 0.312], [-9.227, 1.776, 0.312], [-4.614, 4.44, 0.312], [-6.152, 1.776, 0.312], [-1.538, 4.44, 0.312], [-3.076, 1.776, 0.312], [-13.841, -0.888, 2.199], [-10.765, -0.888, 2.199], [-12.303, 1.776, 2.199], [-7.69, -0.888, 2.199], [-9.227, 1.776, 2.199], [-4.614, 4.44, 2.199], [-6.152, 1.776, 2.199], [-1.538, 4.44, 2.199], [-3.076, 1.776, 2.199], [-1.538, 0.888, 2.83], [-12.303, -1.776, 2.83], [-13.841, 0.888, 2.83], [-9.227, -1.776, 2.83], [-10.765, 0.888, 2.83], [-6.152, 3.552, 2.83], [-7.69, 0.888, 2.83], [-3.076, 3.552, 2.83], [-4.614, 0.888, 2.83], [-1.537, 0.886, 4.724], [-12.304, -1.77, 4.719], [-13.838, 0.89, 4.718], [-9.225, -1.772, 4.719], [-10.764, 0.89, 4.714], [-6.154, 3.55, 4.721], [-7.692, 0.889, 4.719], [-3.078, 3.554, 4.72], [-4.612, 0.89, 4.722], [-13.843, -0.882, 5.352], [-10.763, -0.885, 5.348], [-12.297, 1.781, 5.343], [-7.688, -0.884, 5.356], [-9.231, 1.78, 5.348], [-4.62, 4.441, 5.349], [-6.155, 1.772, 5.352], [-1.535, 4.434, 5.349], [-3.072, 1.78, 5.35], [-10.763, -0.879, 7.226], [-12.295, 1.784, 7.218], [-9.236, 1.783, 7.226], [-0.003, 1.786, 7.242], [-7.686, -0.883, 7.243], [-6.158, 1.769, 7.235], [-1.532, 4.433, 7.237], [-4.617, 4.439, 7.232], [-3.072, 1.78, 7.239], [-12.293, 0.015, 7.859], [-7.7, 2.663, 7.863], [-9.229, 0.012, 7.868], [-13.826, 2.666, 7.85], [-10.766, 2.679, 7.877], [-3.074, -0.004, 7.846], [-4.625, 2.66, 7.856], [-6.148, -0.002, 7.9], [-1.539, 2.665, 7.897], [-12.282, 0.026, 9.737], [-7.71, 2.656, 9.738], [-13.812, 2.669, 9.722], [-9.23, 0.021, 9.75], [-3.068, -0.01, 9.713], [-4.637, 2.646, 9.733], [-10.772, 2.69, 9.775], [-6.14, -0.014, 9.828], [-1.54, 2.664, 9.862], [-7.721, -0.905, 10.397], [-10.756, -0.862, 10.431], [-12.293, 1.781, 10.439], [-13.765, -0.902, 10.387], [-9.248, 1.789, 10.431], [-3.148, 1.726, 10.394], [-4.566, 4.397, 10.403], [-6.183, 1.794, 10.426], [-1.516, 4.52, 10.393], [-8.071, -1.047, 12.723], [-13.338, -1.05, 12.732], [-10.709, -0.657, 12.816], [-3.532, 1.526, 12.772], [-4.067, 4.181, 12.743], [-12.294, 1.698, 12.836], [-9.432, 1.838, 12.823], [-6.442, 1.986, 12.81], [-1.306, 4.867, 12.743], [-1.572, 2.616, 12.505], [-6.029, -0.203, 13.097], [-5.071, 2.899, 14.393], [-10.874, 2.989, 14.332], [-8.171, 0.693, 14.358], [-13.548, 0.503, 14.425], [-2.526, 0.373, 14.514], [-6.574, -0.778, 15.381], [-1.082, 1.743, 15.798], [-9.379, -0.853, 15.618], [-12.154, -0.884, 15.672], [-6.683, 1.875, 15.745], [-3.872, 4.348, 15.752], [-3.863, 1.684, 15.85], [-12.208, 1.787, 15.805], [-9.48, 1.83, 15.807], [-1.106, 4.395, 15.754], [-2.488, 3.075, 17.211], [-13.59, -2.236, 17.194], [-8.062, 3.14, 17.154], [-5.334, 0.369, 17.13], [-10.822, 0.424, 17.156], [-12.204, 1.741, 18.6], [-9.44, -0.882, 18.491], [-3.928, 4.419, 18.536], [-1.121, 1.769, 18.623], [-6.651, 1.748, 18.52], [-1.144, 4.437, 18.597], [-12.202, -0.922, 18.554], [-6.69, -0.916, 18.559], [-3.891, 1.75, 18.625], [-9.427, 1.779, 18.597], [-2.525, 0.424, 19.981], [-13.588, 0.428, 19.981], [-8.035, 0.45, 19.948], [-5.3, 3.07, 19.962], [-10.823, 3.094, 19.951]]}}], "notes_on_the_results": {"notes": ["the search could add or remove atoms at the chemical potentials given, as if from a reservoir, and the interface energy includes what that gained; had the two crystals been their only source, with pure elements left over, the same cells would give 1.55 J/m², or less if those elements reacted in turn"]}, "run_times": ["structure search with the learned potential PET-MAD, 3 runs (166 to 241 atoms): 751 to 1,235 s each on 16 vCPUs (AMD EPYC, Intel Xeon).", "r²SCAN relaxation in our DFT code, 2 runs (166 to 241 atoms): 207 to 1,057 s each on 16 vCPUs (Intel Xeon).", "r²SCAN single point in our DFT code (166 atoms): 461 s on 16 vCPUs (AMD EPYC).", "r²SCAN single point in our DFT code (241 atoms): 194 s on 16 vCPUs (AMD EPYC)."]}